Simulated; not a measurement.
{"formula": "Ni5GaB", "space_group": "P4/mmm", "property": "magnetic moments under pressure", "method": {"name": "r²SCAN, from cells of slightly less and more volume with the shape and atoms relaxed, at 0 K", "program": "dft", "known_error": "In our tests of r²SCAN on three strongly magnetic metals, the net moment's fall with pressure was within 12% of the measured one in two of them, but three times too small in YFe₂, and in 29 crystals whose d ln m/d ln V was 1 or more, another meta-GGA found no magnetic order in half, and typically differed by a factor of two in the rest."}, "caution": "The crystal's structure or ground state is in some doubt; see the notes after the results.", "values": {"log_moment_slope_with_log_volume": 1.3, "hydrostatic_bulk_modulus_GPa": 218}, "structure": {"cell": {"a": 3.463, "c": 6.028}, "sites": [["Ni", "1a", 0, 0, 0], ["Ni", "4i", 0, 0.5, 0.3046], ["Ga", "1c", 0.5, 0.5, 0], ["B", "1b", 0, 0, 0.5]], "relaxed_in": "r²SCAN", "starting_structure": "a calculated one from the Alexandria database"}, "ground_state": {"method": "r²SCAN", "program": "dft", "energy_above_hull_meV_per_atom": 69, "magnetic_order": "ferromagnetic"}, "notes_on_the_results": {"notes": ["With 2% less and more volume (steps of 0.02 in ln V), and the shape and atoms relaxed, in the same magnetic order, the pressure changes by +4.57 and −4.16 GPa, which is a bulk modulus of 218 GPa. Each 1% of volume changes a by 0.33% and c by 0.35%.", "The integral of the spin density's size, which is 0.22 μB per atom, changes by −2.58% when squeezed and by +2.61% when stretched, so d ln m/d ln V is 1.30. The net moment changes by −0.023 and +0.023 μB per formula unit.", "The remaining notes are on the crystal's structure and ground state.", "DFT often gives a metal weak moments that the real one lacks, so this one's may not be real."]}, "run_times": {"this_property": ["r²SCAN relaxation in a fixed cell, 5 runs (7 atoms, 1,152 k-points, spin-polarised): from 6 s (2 steps) to 19 s (3 steps) on 16 vCPUs, summing to 52 s."]}}